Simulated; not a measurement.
{"formula": "VCrPt2", "space_group": "Cmmm", "property": "plasma frequency and Fermi velocity", "method": {"name": "r²SCAN", "program": "The DFT code and BoltzTraP2 26.3.1", "known_error": "In our tests on 28 metals, its plasma frequencies missed the measured ones by 13% in the median and were mostly too high, most of all in the magnets Fe and FeSn, at 1.7 and 2.6 times the measured."}, "notes": ["BoltzTraP2 interpolated the bands from 1963 irreducible k-points. The sums over the Fermi surface are at 300 K, without spin–orbit coupling. The plasma frequency is Drude's, unscreened. All electrons are taken to have one mean free path λ, which isn't calculated. Correlations that make electrons heavier are left out.", "These are the figures of the magnetic order that is given, and can change much with that order.", "The remaining notes are on the crystal's structure and ground state.", "r²SCAN puts the magnetic metals Cr, Fe and Co too low in energy beside many of their compounds, so one that has been made can seem unstable, most of all where that element is among its competing phases.", "r²SCAN can give a metal moments that are too large, or that the real one lacks, and can choose the wrong order."], "structure": {"cell": {"a": 5.461, "b": 7.689, "c": 2.73}, "sites": [["V", "2a", 0, 0, 0], ["Cr", "2b", 0.5, 0, 0], ["Pt", "4f", 0.25, 0.25, 0.5]], "relaxed_in": "r²SCAN", "starting_structure": "a calculated one from the Alexandria database"}, "values": {"plasma_frequency_eV": 3.79, "rms_fermi_velocity_1e5_m_per_s": 2.9, "resistivity_times_mean_free_path_1e-16_ohm_m2": 11.5, "lowest_plasma_frequency_eV": 3.44, "highest_plasma_frequency_eV": 4.37, "resistivity_times_mean_free_path_along_best_axis_1e-16_ohm_m2": 8.77, "resistivity_times_mean_free_path_along_worst_axis_1e-16_ohm_m2": 14.0}, "ground_state": {"method": "r²SCAN", "program": "dft", "energy_above_hull_meV_per_atom": 52, "magnetic_order": "antiferromagnetic"}, "notes_on_the_results": {"notes": ["The plasma frequency is 4.37 eV along b, 3.47 along a and 3.44 along c, with a root mean square of 3.79. On their own k-mesh, these sums have 0.93 states per eV and atom at the Fermi level.", "The resistivity times λ is 8.77 × 10⁻¹⁶ Ω m² along b, 13.1 along a and 14.0 along c, with a harmonic mean of 11.5."]}, "run_times": {"this_property": ["r²SCAN single point with band energies, 11 runs (8 atoms, 9×9×9 k-mesh, spin-polarised): from 24 s (bands at 365 k-points) to 52 s (bands at 491 k-points) on 16 vCPUs (Intel Xeon), summing to 7.5 min.", "BoltzTraP2, band interpolation and Boltzmann transport, 4 runs (8 atoms, 22 bands): from 7 s (125 irreducible k-points) to 34 s (1,963 irreducible k-points) on 4 vCPUs (AMD EPYC), summing to 57 s.", "Together these used 2.0 vCPU-hours."]}}